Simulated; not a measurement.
{"formula": "EuTaO4", "space_group": "P2/c", "property": "magnetic ordering temperature, exchange couplings and magnons", "method": {"name": "r²SCAN+U (U = 5.4 eV on Eu) linear response, with a classical Monte Carlo", "program": "The DFT code and UppASD 6.0.2", "known_error": "Our tests had too few crystals with such spins to give its error."}, "notes": ["These values belong to the calculated collinear order, which may well not be the real one, and another order would have others.", "The spins are turned slightly, with all the electrons free to relax, and the energy is mapped on E = −Σ J e·e over pairs of unit vectors, so a positive J favours parallel spins.", "The response is on a k-mesh of 126 points, with 132 empty bands and a smearing of 0.05 eV.", "The Curie–Weiss temperature is much rougher than an ordering temperature, and can have the wrong sign where couplings compete.", "With the same couplings, quantum spins S would have mean-field and Curie–Weiss temperatures (S + 1)/S times as large as these classical ones.", "The model leaves out the spins' dipolar energy, which matters where they order at a few kelvin.", "With a U the couplings and magnons may still be too strong. Classical spins order too low, which can hide that in the temperature.", "The values leave out spin–orbit coupling.", "The remaining notes are on the crystal's structure and ground state.", "r²SCAN puts Eu's filled 4f levels too high, which narrows the gap of a compound of divalent Eu or closes it, and its volume can be 5% too small. It also binds trivalent Eu too weakly, by about 0.6 eV for each Eu atom beyond its usual error, in our test against measurement.", "Beside the open 4f shell of trivalent Ce, Eu or Yb, the gap in r²SCAN usually opens at the 4f levels, and was 4 to 8 times too narrow in our tests on five oxides.", "With spin–orbit coupling a gap in r²SCAN is usually too narrow, so it needn't be nearer the real one than the gap without.", "r²SCAN can choose the wrong magnetic order, or give one to a crystal that really has none."], "caution": "Some of these results are doubtful; see the notes after them.", "structure": {"cell": {"a": 5.193, "b": 5.51, "c": 5.362, "beta": 96.54}, "sites": [["Eu", "2e", 0, 0.2358, 0.25], ["Ta", "2f", 0.5, 0.6925, 0.25], ["O", "4g", 0.2563, 0.0855, 0.6035], ["O", "4g", 0.2722, 0.4391, 0.9913]], "relaxed_in": "r²SCAN", "starting_structure": "a calculated one from the Materials Project"}, "values": {"neel_temperature_K": null}, "ground_state": {"method": "r²SCAN", "program": "dft", "energy_above_hull_meV_per_atom": 0, "magnetic_order": "antiferromagnetic", "kind_of_order_is_decided_in_this_method": false}, "notes_on_the_results": {"notes": ["None of the figures below is given as a value, since its Eu has the moment of the trivalent ion, whose real orbital moment cancels its spin, so that the real crystal may lack the model's spins on Eu.", "In this calculation it is an insulator. Its spins are Eu 6.00 μB, with what they induce around them.", "The chief couplings in meV, each with the first atom's number of such neighbours and how their spins lie: Eu–Eu −0.03 (2 at 3.73 Å, opposed), −0.07 (2 at 3.96 Å, opposed).", "All of one atom's couplings add up to: Eu +0.17 meV. In such a sum each counts as positive where it favours this order. The model fades them out between 7 and 14 Å, and each sum is of the faded ones, though the chief couplings are given whole. In the model, parallel spins lie 0.18 meV per spin above this order, with the structure held.", "Cooled in UppASD, the model ends in another collinear order, 0.01 meV per spin below this order. That gain is 13.6% of the cooled state's energy. In that state the Eu–Eu pairs at 6.28 Å that are opposed in this order have a mean cosine of +1.00, and the Eu–Eu pairs at 7.57 Å that are parallel in this order have a mean cosine of −1.00.", "In a classical Monte Carlo (UppASD) the cooled state orders at 0.41 K, against 0.76 K in mean field. That state isn't the collinear order that was calculated. Couplings from small turns may not hold so far from the calculated order, so they suggest only that turning some spins would lower it. The Curie–Weiss temperature is −0.77 K for these classical spins.", "In our tests this response put near neighbours' couplings up to about 4 meV too far in favour of the order that it started from. With couplings as weak as these, that can decide whether the order is stable, and raise its temperature and its magnons' energies and speeds.", "The remaining notes are on the crystal's structure and ground state.", "Its Eu has a moment of about 6 μB, which marks it as trivalent, or nearly so. The real trivalent ion has no moment in its ground state, since its orbital moment, which is left out here, cancels its spin. r²SCAN also puts its one empty majority-spin 4f level at or just above the Fermi level, which closes any real gap or makes it far too narrow.", "The magnetic order is undecided, since the lowest states are too close to rank with confidence.", "The gap depends on the order: in r²SCAN and on the same k-points, another state, with a net moment of 6.0 μB per formula unit, has a gap that is 0.19 eV narrower."]}, "run_times": {"this_property": ["r²SCAN+U single point (12 atoms, 96 k-points, spin-polarised, light settings): 23 s on 4 vCPUs (AMD EPYC).", "r²SCAN+U single point with exchange couplings (12 atoms, 126 k-points, spin-polarised): 4.4 min on 16 vCPUs (AMD EPYC).", "UppASD, classical Heisenberg Monte Carlo temperature scan with the model's ground state (2 spins and 154 couplings per cell, supercells of some thousands of spins): 33 s on 16 vCPUs (AMD EPYC).", "Together these used 81 vCPU-minutes."]}}